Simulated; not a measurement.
{"formula": "Zr4NiAu", "space_group": "P4/mcc", "property": "Mössbauer parameters", "of": {"nucleus": "197Au"}, "method": {"name": "r²SCAN", "program": "dft", "known_error": "Those of linear gold(I) were 11 to 38% too small, and those of square-planar gold(III) up to 1.9 mm/s off, most of all where the measured one is near zero."}, "notes": ["Spin–orbit coupling is left out, which can move the gradients at and beside Au. In our tests it moved some heavy elements' by next to nothing, and Bi's in Bi₂Se₃ by over half.", "The line was fitted to shifts from −1.47 to +2.45 mm/s, so one outside that range may be further off."], "structure": {"cell": {"a": 6.634, "c": 5.405}, "sites": [["Zr", "8m", 0.1483, 0.3291, 0], ["Ni", "2a", 0, 0, 0.25], ["Au", "2c", 0.5, 0.5, 0.25]], "relaxed_in": "r²SCAN", "starting_structure": "a calculated one from the Alexandria database"}, "values": {"sites": {"Au": {"isomer_shift_mm_per_s": null, "quadrupole_splitting_mm_per_s": -0.26, "Vzz_1e21_V_per_m2": -2.44, "asymmetry": 0, "Vzz_axis": "along c (towards a neighbouring Au)"}}}, "ground_state": {"method": "r²SCAN", "program": "dft", "energy_above_hull_meV_per_atom": 58, "magnetic_order": "none"}, "notes_on_the_results": {"notes": ["The parameters are for atoms at rest. Velocities are for the γ ray of 77.3 keV. The splitting has the sign of eQVzz, for the ground level's tabulated quadrupole moment Q of +547 mb (Stone, IAEA, INDC(NDS)-0833, 2021).", "At Au the isomer shift comes out as +6.25 mm/s.", "At Au, a coarser mesh of k-points changes the quadrupole splitting by 0.02 mm/s.", "By Löwdin's projections in the DFT code, Au's d orbitals hold 9.50 electrons, and dxy + dx²−y² − (dxz + dyz)/2 − dz² is +0.01, with z along the axis of Vzz. These counts move charge from anions to cations, so they compare only between sites with like neighbours, and to about 0.03 electron. A positive imbalance makes Vzz more positive, but uneven p orbitals, which aren't counted, often outweigh it.", "The isomer shift is against a source in Pt, from the density at the nucleus by a straight line that is fitted to the measured shifts of 12 sites. It misses those by nearly a fifth of their range, so the shift isn't given as a value."]}, "run_times": {"this_property": ["r²SCAN single point with electric field gradients (12 atoms, 768 k-points): 99 s on 4 vCPUs (Intel Xeon).", "r²SCAN single point with electric field gradients on a coarser k-mesh as a check (12 atoms, 360 k-points): 56 s on 4 vCPUs (Intel Xeon).", "r²SCAN single point (12 atoms, 360 k-points): 54 s on 4 vCPUs (Intel Xeon).", "Together these used 14 vCPU-minutes."]}}